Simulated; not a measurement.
{"formula": "LiGeSbO5", "space_group": "C2/c", "property": "effective masses", "method": {"name": "r²SCAN without spin–orbit coupling or phonons, as the bare bands' conductivity masses, averaged over each edge's carriers at 300 K", "program": "The DFT code and BoltzTraP2 26.3.1", "known_error": "We have no test on bands as narrow as its holes', whose masses depend strongly on the functional, and whose real carriers often hop as small polarons, while in our tests the electrons' masses of 12 semiconductors were 8% off HSE06's."}, "notes": ["A carrier's mass is the harmonic mean over directions.", "The distance to the next band is the least at one k-point, among the states within 0.1 eV of the edge.", "The remaining notes are on the crystal's structure and ground state.", "The gap in r²SCAN is typically 20 to 30% too narrow, by our tests."], "values": {"electron_mass_mₑ": 0.42, "electron_masses_by_direction_mₑ": {"at 8° from the normal to the ab plane": 0.39, "along b": 0.4, "at 8° from a": 0.48}, "electron_density_of_states_mass_mₑ": 0.42, "effective_density_of_conduction_states_at_300_K_per_cm3": 6.7e+18, "conduction_bottom_at": "Γ", "distance_to_the_next_conduction_band_eV": 2.76, "hole_mass_mₑ": 3.2, "hole_masses_by_direction_mₑ": {"at 4° from [101]": 2.0, "at 12° from [10−1]": 4.0, "along b": 5.0}, "hole_density_of_states_mass_mₑ": 3.4, "effective_density_of_valence_states_at_300_K_per_cm3": 1.6e+20, "valence_top_at": "Γ", "distance_to_the_next_valence_band_eV": 0.26}, "structure": {"cell": {"a": 6.359, "b": 8.893, "c": 7.223, "beta": 113.95}, "sites": [["Li", "4e", 0, 0.3089, 0.25], ["Ge", "4e", 0, 0.6926, 0.25], ["Sb", "4a", 0, 0, 0], ["O", "4e", 0, 0.0875, 0.25], ["O", "8f", 0.1389, 0.1929, 0.6347], ["O", "8f", 0.187, 0.4256, 0.9367]], "relaxed_in": "r²SCAN", "starting_structure": "a calculated one from the Alexandria database"}, "ground_state": {"method": "r²SCAN", "program": "dft", "energy_above_hull_meV_per_atom": 24, "magnetic_order": "none"}, "run_times": {"this_property": ["r²SCAN single point with band energies, 5 runs (16 atoms, 48 k-points): from 7 s (bands at 93 k-points) to 16 s (bands at 137 k-points) on 16 vCPUs, summing to 57 s.", "BoltzTraP2, band interpolation and Boltzmann transport (16 atoms, 5 bands, 495 irreducible k-points): 7 s on 4 vCPUs (AMD EPYC).", "Together these used 16 vCPU-minutes."]}}